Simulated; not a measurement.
{"material": "amorphous Ti₀.₇Al₀.₃O₁.₈₅ on Si", "family": "amorphous insulators on silicon, germanium and other cubic channels", "design": {"channel": "Si", "host": "Ti", "guest": "Al", "share": 0.3, "nitrogen": 0}, "what": "one periodic stack of amorphous Ti₀.₇Al₀.₃O₁.₈₅ and Si(001), with two interfaces", "formula": "Al12Ti28O90Si88", "method": "A stack is periodic, with two abrupt interfaces on Si(001), and has no native oxide, interlayer, hydrogen or fixed charge. The insulator has just enough extra anions to take the electrons of the faces' cut bonds. The insulator was melted and quenched between the faces by the learned potential PET-MAD, with every mass set to 25 u, under restraints that keep the channel whole, its back bonds free of anions, the anions apart and the film unpolarised. Then r²SCAN relaxed it for up to about eight steps at one k-point, with the channel's inner planes held, and lined up the two sides by the potentials at their atoms. The insulator's edges are medians over 6 cells of the glass alone, which PET-MAD quenched and r²SCAN relaxed. They are from PBE0 with 1/ε∞ of exact exchange, in one snapshot of PET-MAD's zero-point and 300 K vibrations. The channel's edges are HSE06's at r²SCAN's lattice, with the valence edge raised as spin–orbit coupling raises r²SCAN's. The code is our DFT code, but for the channel's lattice and spin–orbit shift and the glass's ε∞, which are VASP's.", "check_against_measurements": {"summary": "This method failed its check, against internal photoemission from one group on 12 channels and photoemission from seven groups on silicon. Between channels, a change in the insulator's conduction edge over the channel's valence edge was 0.68 eV off (root mean square), where 0.5 was allowed and predicting no change gives 0.70. A change of insulator was 0.69 eV off for electrons, against 0.64, and 0.87 for holes, against 0.92. Without silica, both were about twice as far off as predicting no change. Against internal photoemission, the conduction edges of insulators other than silica lay 0.5 eV too low on silicon, on average, and 0.5 eV too high on germanium. Barriers for holes were 0.7 eV too high on average, and Al₂O₃'s and HfO₂'s on silicon 0.9 to 2.3 eV too high. Nine of the alloy channels weren't compared, SiGe among them. The channel's gap, which the barrier for electrons subtracts, is unchecked, as are the density, the permittivity and the bonds.", "properties": {}}, "caveats": ["The potential feels no long-range field, and it sets where the ions near the interface end up, and so the interface's dipole. Melting eight pairs again in r²SCAN moved their mean barriers by up to 0.7 eV, and the standard errors leave that out.", "A stack has a gap if r²SCAN gives it over 0.3 eV at its one k-point. The others are averaged in, and the mean is unsound if they are the majority.", "By our own rule, a cell is partly crystallised if its cations' strongest Bragg peak is over half a perfect crystal's. Glassy ones have 0.15 to 0.4 of it, and some lie between.", "The hybrid's gaps of these glasses can miss those of real films by about 2 eV either way. Silica's is 9.9 eV against a measured 8.9 (Afanas'ev and Stesmans, 2000)."], "against_photoemission": "This very pair wasn't compared. In the check's TiO₂ on Si, the barrier for holes is 1.13 eV above one group's measured value. This design may miss by another amount.", "this_stack": {"electron_barrier_ev": null, "hole_barrier_ev": null, "r2scan_gap_at_one_k_point_ev": 0.058}, "mean_of_all_stacks": {"electron_barrier_ev": null, "hole_barrier_ev": null, "percent_with_a_gap": 20.0}, "partly_crystallised": false, "strongest_bragg_peak_of_the_cations": 0.213, "mean_atom_of_the_channel_faces": {"bonds_to_insulator_anions": 2.0, "bonds_to_insulator_cations": 0.0, "bonds_along_the_face": 0.0, "share_with_under_four_bonds": 0.0}, "largest_force_left_ev_angstrom": 0.094, "quench_ps": 14.1, "structure_from_learned_potential": {"lattice_angstrom": [[10.88, 0.0, 0.0], [0.0, 10.88, 0.0], [0.0, 0.0, 30.452]], "sites_fractional": [["Si", 0.9722, 0.9808, 0.4416], ["Si", 0.2604, 0.2628, 0.4431], ["Si", 0.0213, 0.525, 0.444], ["Si", 0.2294, 0.732, 0.4515], ["Si", 0.5129, 0.0189, 0.4465], ["Si", 0.7272, 0.2222, 0.4553], ["Si", 0.4701, 0.4673, 0.4461], ["Si", 0.7718, 0.7694, 0.4434], ["Si", 0.1218, 0.3766, 0.4004], ["Si", 0.3737, 0.123, 0.4006], ["Si", 0.1273, 0.8735, 0.4035], ["Si", 0.3716, 0.6242, 0.4046], ["Si", 0.6274, 0.3693, 0.4063], ["Si", 0.8658, 0.1293, 0.4023], ["Si", 0.6204, 0.8744, 0.4025], ["Si", 0.8757, 0.6251, 0.4002], ["Si", 0.9961, 0.2494, 0.3577], ["Si", 0.2488, 0.9978, 0.3576], ["Si", 0.002, 0.7514, 0.3569], ["Si", 0.2502, 0.5012, 0.3572], ["Si", 0.5022, 0.2505, 0.3579], ["Si", 0.7466, 0.9993, 0.3573], ["Si", 0.4972, 0.7471, 0.3587], ["Si", 0.7473, 0.4962, 0.359], ["Si", 0.125, 0.125, 0.3126], ["Si", 0.375, 0.375, 0.3126], ["Si", 0.125, 0.625, 0.3126], ["Si", 0.375, 0.875, 0.3126], ["Si", 0.625, 0.125, 0.3126], ["Si", 0.875, 0.375, 0.3126], ["Si", 0.625, 0.625, 0.3126], ["Si", 0.875, 0.875, 0.3126], ["Si", 0.0, 0.0, 0.268], ["Si", 0.25, 0.25, 0.268], ["Si", 0.0, 0.5, 0.268], ["Si", 0.25, 0.75, 0.268], ["Si", 0.5, 0.0, 0.268], ["Si", 0.75, 0.25, 0.268], ["Si", 0.5, 0.5, 0.268], ["Si", 0.75, 0.75, 0.268], ["Si", 0.125, 0.375, 0.2233], ["Si", 0.375, 0.125, 0.2233], ["Si", 0.125, 0.875, 0.2233], ["Si", 0.375, 0.625, 0.2233], ["Si", 0.625, 0.375, 0.2233], ["Si", 0.875, 0.125, 0.2233], ["Si", 0.625, 0.875, 0.2233], ["Si", 0.875, 0.625, 0.2233], ["Si", 0.0, 0.25, 0.1786], ["Si", 0.25, 0.0, 0.1786], ["Si", 0.0, 0.75, 0.1786], ["Si", 0.25, 0.5, 0.1786], ["Si", 0.5, 0.25, 0.1786], ["Si", 0.75, 0.0, 0.1786], ["Si", 0.5, 0.75, 0.1786], ["Si", 0.75, 0.5, 0.1786], ["Si", 0.125, 0.125, 0.134], ["Si", 0.375, 0.375, 0.134], ["Si", 0.125, 0.625, 0.134], ["Si", 0.375, 0.875, 0.134], ["Si", 0.625, 0.125, 0.134], ["Si", 0.875, 0.375, 0.134], ["Si", 0.625, 0.625, 0.134], ["Si", 0.875, 0.875, 0.134], ["Si", 0.9968, 0.005, 0.0868], ["Si", 0.2488, 0.2479, 0.0861], ["Si", 0.0014, 0.498, 0.0918], ["Si", 0.2521, 0.7527, 0.0883], ["Si", 0.5021, 0.9952, 0.0863], ["Si", 0.7494, 0.249, 0.0902], ["Si", 0.4973, 0.4971, 0.0909], ["Si", 0.7482, 0.7567, 0.0894], ["Si", 0.1124, 0.3744, 0.0433], ["Si", 0.3774, 0.1204, 0.0406], ["Si", 0.1248, 0.878, 0.0433], ["Si", 0.3789, 0.6202, 0.0452], ["Si", 0.6168, 0.3676, 0.0474], ["Si", 0.8705, 0.1363, 0.0411], ["Si", 0.6307, 0.8723, 0.0384], ["Si", 0.8786, 0.6279, 0.0507], ["Si", 0.9473, 0.3036, 0.9954], ["Si", 0.2367, 0.0106, 0.9956], ["Si", 0.021, 0.7232, 0.0037], ["Si", 0.2262, 0.5168, 0.0033], ["Si", 0.5219, 0.2291, 0.9962], ["Si", 0.7353, 0.0274, 0.9945], ["Si", 0.5377, 0.7012, 1.0], ["Si", 0.7452, 0.5037, 0.0119], ["O", 0.1229, 0.6274, 0.4601], ["O", 0.3778, 0.81, 0.8716], ["O", 0.3642, 0.3641, 0.4551], ["Ti", 0.866, 0.2153, 0.8313], ["O", 0.2608, 0.2067, 0.7908], ["O", 0.9991, 0.2588, 0.5503], ["O", 0.316, 0.7351, 0.7011], ["O", 0.1716, 0.4579, 0.5492], ["Ti", 0.5213, 0.2073, 0.8151], ["O", 0.147, 0.6819, 0.5978], ["O", 0.1904, 0.456, 0.645], ["O", 0.8394, 0.7581, 0.578], ["Al", 0.677, 0.884, 0.7571], ["O", 0.0412, 0.209, 0.851], ["Ti", 0.5633, 0.9081, 0.6261], ["O", 0.0084, 0.0426, 0.4882], ["O", 0.4041, 0.5418, 0.5873], ["O", 0.1268, 0.6225, 0.9887], ["O", 0.6396, 0.5814, 0.5709], ["O", 0.8884, 0.6073, 0.8858], ["O", 0.4666, 0.907, 0.6907], ["O", 0.2768, 0.4463, 0.96], ["O", 0.2793, 0.7832, 0.4978], ["O", 0.1303, 0.7583, 0.8908], ["O", 0.7367, 0.5337, 0.653], ["Ti", 0.4692, 0.6801, 0.8982], ["O", 0.244, 0.5241, 0.8199], ["Ti", 0.7723, 0.365, 0.6564], ["O", 0.6885, 0.2064, 0.8055], ["O", 0.9887, 0.607, 0.6648], ["O", 0.6163, 0.7367, 0.7341], ["Ti", 0.5194, 0.3856, 0.7115], ["O", 0.6476, 0.5994, 0.9869], ["O", 0.6246, 0.1258, 0.9827], ["O", 0.4519, 0.9686, 0.4904], ["O", 0.3397, 0.8848, 0.7727], ["O", 0.0579, 0.7428, 0.7965], ["Ti", 0.4911, 0.0887, 0.7052], ["Ti", 0.6894, 0.7349, 0.5476], ["O", 0.5091, 0.7372, 0.5319], ["Al", 0.4937, 0.5803, 0.5418], ["O", 0.7731, 0.2484, 0.5046], ["O", 0.5393, 0.7323, 0.637], ["Al", 0.9824, 0.2176, 0.7145], ["O", 0.8362, 0.8687, 0.7614], ["O", 0.2443, 0.2541, 0.9008], ["O", 0.2166, 0.9701, 0.6528], ["Ti", 0.6256, 0.6079, 0.7788], ["O", 0.4618, 0.7277, 0.955], ["Al", 0.769, 0.7142, 0.866], ["O", 0.2497, 0.9965, 0.8505], ["O", 0.5855, 0.8586, 0.8049], ["Ti", 0.1065, 0.1761, 0.9217], ["O", 0.3262, 0.0759, 0.7197], ["Al", 0.8674, 0.5015, 0.8423], ["O", 0.9276, 0.3561, 0.6859], ["O", 0.4786, 0.0624, 0.8373], ["Ti", 0.8213, 0.922, 0.6041], ["Ti", 0.4947, 0.2283, 0.6144], ["O", 0.2773, 0.9329, 0.9517], ["O", 0.9563, 0.7669, 0.9592], ["Ti", 0.2186, 0.8927, 0.8972], ["O", 0.1588, 0.0308, 0.5639], ["Ti", 0.2839, 0.8964, 0.7167], ["O", 0.525, 0.0782, 0.6431], ["Ti", 0.2912, 0.2519, 0.7351], ["O", 0.8307, 0.0906, 0.8653], ["Al", 0.7582, 0.2022, 0.5601], ["O", 0.9865, 0.2695, 0.945], ["O", 0.7117, 0.9239, 0.6509], ["Ti", 0.1129, 0.5791, 0.7913], ["Ti", 0.0005, 0.8742, 0.7686], ["O", 0.2016, 0.2091, 0.4883], ["Al", 0.889, 0.984, 0.9023], ["O", 0.8735, 0.8745, 0.4548], ["O", 0.98, 0.0885, 0.6827], ["O", 0.1042, 0.8798, 0.7177], ["O", 0.7579, 0.6151, 0.8183], ["O", 0.6188, 0.1189, 0.4589], ["Ti", 0.0907, 0.1392, 0.5249], ["O", 0.1345, 0.5401, 0.7336], ["O", 0.1354, 0.2831, 0.7173], ["Ti", 0.0084, 0.4269, 0.5435], ["O", 0.4473, 0.3399, 0.8396], ["O", 0.6479, 0.0336, 0.7344], ["Ti", 0.362, 0.372, 0.9167], ["O", 0.6512, 0.8899, 0.5738], ["O", 0.8723, 0.8354, 0.8779], ["O", 0.158, 0.1277, 0.9768], ["O", 0.5012, 0.209, 0.7545], ["O", 0.8201, 0.356, 0.8555], ["Ti", 0.2348, 0.5379, 0.5959], ["Al", 0.3871, 0.4655, 0.8084], ["Ti", 0.5871, 0.549, 0.6307], ["O", 0.8059, 0.9886, 0.9508], ["O", 0.4856, 0.5959, 0.8068], ["O", 0.0535, 0.0212, 0.7905], ["O", 0.8316, 0.0611, 0.5749], ["Al", 0.7205, 0.1804, 0.7488], ["O", 0.4189, 0.5216, 0.8942], ["Al", 0.0576, 0.9589, 0.6681], ["O", 0.9873, 0.4866, 0.8065], ["Ti", 0.9839, 0.6818, 0.6121], ["O", 0.5728, 0.3787, 0.6366], ["O", 0.4748, 0.2918, 0.9504], ["Ti", 0.0699, 0.4719, 0.6864], ["Ti", 0.2829, 0.03, 0.6013], ["O", 0.4917, 0.5487, 0.6865], ["O", 0.6282, 0.4619, 0.7526], ["O", 0.9463, 0.5379, 0.581], ["O", 0.8807, 0.2017, 0.7604], ["Ti", 0.1543, 0.114, 0.8234], ["O", 0.3793, 0.4056, 0.7502], ["O", 0.5953, 0.202, 0.5708], ["Ti", 0.4787, 0.7232, 0.6942], ["O", 0.6806, 0.273, 0.7014], ["O", 0.3394, 0.189, 0.5973], ["Al", 0.4019, 0.8556, 0.5255], ["O", 0.6258, 0.7083, 0.8879], ["O", 0.7323, 0.7168, 0.4915], ["Al", 0.9795, 0.7299, 0.9051], ["O", 0.4225, 0.2575, 0.6834], ["O", 0.0572, 0.0088, 0.9063], ["O", 0.8412, 0.4101, 0.9858], ["O", 0.512, 0.5032, 0.4946], ["O", 0.962, 0.4634, 0.4876], ["O", 0.7983, 0.3019, 0.605], ["O", 0.3979, 0.919, 0.5812], ["Ti", 0.4333, 0.9063, 0.8232], ["O", 0.9714, 0.866, 0.6318]]}, "structure_after_r2scan": {"lattice_angstrom": [[10.88, 0.0, 0.0], [0.0, 10.88, 0.0], [0.0, 0.0, 30.452]], "sites_fractional": [["Si", 0.9749, 0.9801, 0.4425], ["Si", 0.266, 0.2637, 0.4424], ["Si", 0.0256, 0.5254, 0.443], ["Si", 0.2327, 0.7297, 0.4511], ["Si", 0.5162, 0.0197, 0.4455], ["Si", 0.729, 0.2215, 0.4544], ["Si", 0.4736, 0.4669, 0.4459], ["Si", 0.7775, 0.7701, 0.4415], ["Si", 0.1247, 0.3756, 0.4005], ["Si", 0.3767, 0.1231, 0.4001], ["Si", 0.1301, 0.874, 0.4044], ["Si", 0.3745, 0.6234, 0.4047], ["Si", 0.6299, 0.3693, 0.4062], ["Si", 0.869, 0.1285, 0.4029], ["Si", 0.623, 0.8742, 0.4023], ["Si", 0.8792, 0.6244, 0.3994], ["Si", 0.9973, 0.2496, 0.3577], ["Si", 0.2496, 0.9984, 0.3575], ["Si", 0.0044, 0.7531, 0.3569], ["Si", 0.2517, 0.5016, 0.3571], ["Si", 0.5037, 0.2515, 0.3576], ["Si", 0.7484, 0.0002, 0.3573], ["Si", 0.4982, 0.7477, 0.3585], ["Si", 0.7482, 0.4967, 0.3585], ["Si", 0.125, 0.125, 0.3126], ["Si", 0.375, 0.375, 0.3126], ["Si", 0.125, 0.625, 0.3126], ["Si", 0.375, 0.875, 0.3126], ["Si", 0.625, 0.125, 0.3126], ["Si", 0.875, 0.375, 0.3126], ["Si", 0.625, 0.625, 0.3126], ["Si", 0.875, 0.875, 0.3126], ["Si", 0.0, 0.0, 0.268], ["Si", 0.25, 0.25, 0.268], ["Si", 0.0, 0.5, 0.268], ["Si", 0.25, 0.75, 0.268], ["Si", 0.5, 0.0, 0.268], ["Si", 0.75, 0.25, 0.268], ["Si", 0.5, 0.5, 0.268], ["Si", 0.75, 0.75, 0.268], ["Si", 0.125, 0.375, 0.2233], ["Si", 0.375, 0.125, 0.2233], ["Si", 0.125, 0.875, 0.2233], ["Si", 0.375, 0.625, 0.2233], ["Si", 0.625, 0.375, 0.2233], ["Si", 0.875, 0.125, 0.2233], ["Si", 0.625, 0.875, 0.2233], ["Si", 0.875, 0.625, 0.2233], ["Si", 0.0, 0.25, 0.1786], ["Si", 0.25, 0.0, 0.1786], ["Si", 0.0, 0.75, 0.1786], ["Si", 0.25, 0.5, 0.1786], ["Si", 0.5, 0.25, 0.1786], ["Si", 0.75, 0.0, 0.1786], ["Si", 0.5, 0.75, 0.1786], ["Si", 0.75, 0.5, 0.1786], ["Si", 0.125, 0.125, 0.134], ["Si", 0.375, 0.375, 0.134], ["Si", 0.125, 0.625, 0.134], ["Si", 0.375, 0.875, 0.134], ["Si", 0.625, 0.125, 0.134], ["Si", 0.875, 0.375, 0.134], ["Si", 0.625, 0.625, 0.134], ["Si", 0.875, 0.875, 0.134], ["Si", 0.9963, 0.0066, 0.0873], ["Si", 0.2487, 0.2476, 0.0863], ["Si", 0.0011, 0.4982, 0.0921], ["Si", 0.2518, 0.7542, 0.0886], ["Si", 0.5026, 0.9951, 0.0863], ["Si", 0.7496, 0.2491, 0.0903], ["Si", 0.4974, 0.4974, 0.0912], ["Si", 0.7482, 0.7569, 0.0896], ["Si", 0.1135, 0.375, 0.0435], ["Si", 0.3784, 0.1212, 0.0405], ["Si", 0.1234, 0.8808, 0.0438], ["Si", 0.3807, 0.6234, 0.046], ["Si", 0.6179, 0.3688, 0.0479], ["Si", 0.8716, 0.1373, 0.0408], ["Si", 0.6324, 0.8737, 0.038], ["Si", 0.879, 0.6288, 0.0511], ["Si", 0.9489, 0.3054, 0.9964], ["Si", 0.2376, 0.0102, 0.9962], ["Si", 0.0201, 0.7259, 0.0049], ["Si", 0.2261, 0.5226, 0.0062], ["Si", 0.524, 0.231, 0.9974], ["Si", 0.736, 0.0298, 0.9947], ["Si", 0.5407, 0.7018, 0.0007], ["Si", 0.747, 0.5039, 0.0125], ["O", 0.1244, 0.6278, 0.4609], ["O", 0.3792, 0.8173, 0.8714], ["O", 0.3669, 0.3658, 0.4566], ["Ti", 0.8728, 0.2112, 0.8295], ["O", 0.2523, 0.2103, 0.7879], ["O", 0.014, 0.2624, 0.5503], ["O", 0.3247, 0.7357, 0.7063], ["O", 0.1858, 0.4638, 0.5452], ["Ti", 0.5376, 0.2083, 0.8142], ["O", 0.1588, 0.6907, 0.5946], ["O", 0.1979, 0.4608, 0.6407], ["O", 0.8514, 0.76, 0.5751], ["Al", 0.6781, 0.8869, 0.7567], ["O", 0.0473, 0.2068, 0.8513], ["Ti", 0.5724, 0.908, 0.6184], ["O", 0.0134, 0.0419, 0.4893], ["O", 0.414, 0.5494, 0.5873], ["O", 0.1281, 0.6276, 0.9901], ["O", 0.6488, 0.5845, 0.5702], ["O", 0.8919, 0.603, 0.8861], ["O", 0.4728, 0.9073, 0.7011], ["O", 0.278, 0.4577, 0.9617], ["O", 0.2853, 0.7764, 0.4979], ["O", 0.1309, 0.7583, 0.8907], ["O", 0.7429, 0.5364, 0.6522], ["Ti", 0.4698, 0.6865, 0.8979], ["O", 0.2533, 0.5245, 0.815], ["Ti", 0.7783, 0.3682, 0.6536], ["O", 0.7047, 0.2031, 0.7997], ["O", 0.9955, 0.6165, 0.6623], ["O", 0.6291, 0.7358, 0.7345], ["Ti", 0.5298, 0.3899, 0.7068], ["O", 0.6495, 0.5997, 0.9872], ["O", 0.6257, 0.1284, 0.9822], ["O", 0.4519, 0.9696, 0.4891], ["O", 0.3222, 0.9016, 0.7773], ["O", 0.0603, 0.7369, 0.7944], ["Ti", 0.497, 0.0833, 0.7061], ["Ti", 0.701, 0.7333, 0.5445], ["O", 0.5193, 0.7388, 0.5308], ["Al", 0.503, 0.5819, 0.5408], ["O", 0.7758, 0.2501, 0.5038], ["O", 0.5439, 0.7427, 0.6368], ["Al", 0.9971, 0.2228, 0.7087], ["O", 0.837, 0.8678, 0.7638], ["O", 0.2446, 0.2696, 0.9019], ["O", 0.2287, 0.9652, 0.6512], ["Ti", 0.6396, 0.5991, 0.775], ["O", 0.468, 0.7298, 0.9548], ["Al", 0.7727, 0.7087, 0.8658], ["O", 0.254, 0.0117, 0.8549], ["O", 0.5736, 0.8781, 0.8014], ["Ti", 0.1101, 0.1822, 0.921], ["O", 0.3262, 0.0777, 0.7175], ["Al", 0.8748, 0.4967, 0.8426], ["O", 0.9374, 0.3618, 0.6818], ["O", 0.483, 0.0754, 0.8423], ["Ti", 0.8328, 0.9246, 0.6014], ["Ti", 0.5006, 0.2245, 0.6162], ["O", 0.2753, 0.9261, 0.9529], ["O", 0.9551, 0.7659, 0.9597], ["Ti", 0.21, 0.8983, 0.8989], ["O", 0.171, 0.0309, 0.564], ["Ti", 0.2873, 0.8984, 0.7199], ["O", 0.5136, 0.0642, 0.6423], ["Ti", 0.2988, 0.2493, 0.7331], ["O", 0.8364, 0.0881, 0.8638], ["Al", 0.7659, 0.2037, 0.5589], ["O", 0.9905, 0.272, 0.9455], ["O", 0.7197, 0.9299, 0.646], ["Ti", 0.1171, 0.5749, 0.7888], ["Ti", 0.002, 0.8698, 0.7676], ["O", 0.2097, 0.2068, 0.4881], ["Al", 0.8899, 0.9816, 0.9024], ["O", 0.8753, 0.8752, 0.457], ["O", 0.9937, 0.0938, 0.677], ["O", 0.1058, 0.8854, 0.717], ["O", 0.7646, 0.6083, 0.8179], ["O", 0.6209, 0.1186, 0.4601], ["Ti", 0.1001, 0.1385, 0.5247], ["O", 0.1337, 0.539, 0.7307], ["O", 0.1488, 0.2867, 0.7113], ["Ti", 0.0222, 0.4289, 0.5416], ["O", 0.4642, 0.3459, 0.8329], ["O", 0.6619, 0.035, 0.7311], ["Ti", 0.3625, 0.3827, 0.9198], ["O", 0.6652, 0.8935, 0.5685], ["O", 0.8733, 0.8317, 0.8786], ["O", 0.1635, 0.1268, 0.9746], ["O", 0.4974, 0.1936, 0.7564], ["O", 0.8265, 0.3501, 0.8548], ["Ti", 0.2433, 0.545, 0.5923], ["Al", 0.3959, 0.4657, 0.8024], ["Ti", 0.5924, 0.5562, 0.6301], ["O", 0.8061, 0.9922, 0.9504], ["O", 0.4963, 0.5942, 0.7999], ["O", 0.0511, 0.01, 0.7944], ["O", 0.8449, 0.0656, 0.5734], ["Al", 0.742, 0.1773, 0.7437], ["O", 0.4212, 0.5268, 0.8931], ["Al", 0.0692, 0.9606, 0.6655], ["O", 0.9953, 0.4808, 0.8069], ["Ti", 0.9956, 0.6863, 0.6085], ["O", 0.5766, 0.3829, 0.6366], ["O", 0.4751, 0.2984, 0.9524], ["Ti", 0.0752, 0.4787, 0.6812], ["Ti", 0.2961, 0.0297, 0.6008], ["O", 0.5008, 0.5546, 0.6864], ["O", 0.642, 0.4528, 0.7488], ["O", 0.9601, 0.5383, 0.5802], ["O", 0.9005, 0.2018, 0.7558], ["Ti", 0.1561, 0.1121, 0.8222], ["O", 0.3893, 0.4029, 0.7456], ["O", 0.6068, 0.1923, 0.5745], ["Ti", 0.4864, 0.7308, 0.6956], ["O", 0.6931, 0.2692, 0.6977], ["O", 0.3486, 0.1919, 0.5962], ["Al", 0.4081, 0.8531, 0.5231], ["O", 0.6253, 0.7118, 0.8839], ["O", 0.7388, 0.7078, 0.4889], ["Al", 0.9812, 0.7272, 0.9061], ["O", 0.4393, 0.2514, 0.6824], ["O", 0.0574, 0.006, 0.9069], ["O", 0.8426, 0.4107, 0.9858], ["O", 0.5204, 0.5022, 0.4942], ["O", 0.967, 0.4628, 0.4871], ["O", 0.8056, 0.31, 0.6017], ["O", 0.409, 0.9178, 0.5786], ["Ti", 0.4291, 0.9224, 0.8256], ["O", 0.9815, 0.8684, 0.6294]]}, "definitions": "The barrier for holes is the channel's valence edge less the insulator's, and that for electrons is the insulator's conduction edge less the channel's. By our own rule, the glass's valence edge passes over one filled level for every 20 anions, which in oxides usually puts it 0.2 to 0.7 eV under the highest, and with nitrogen can put it further. Its conduction edge passes over up to as many empty levels that are spread over fewer than ten atoms.", "notes_on_the_results": {"why_null": "Most of this design's stacks have no gap, so charge can cross their interfaces and pin the line-up. The mean barriers are left null, as are those of each stack with no gap."}, "run_times": ["r²SCAN and HSE06 on the channel's crystal in our DFT code (8 atoms): 26 s on 16 vCPUs (Intel Xeon).", "melt, quench and vibrations of the glass with PET-MAD, 6 runs (114 atoms): 1,011 to 3,259 s each on 4 vCPUs (AMD EPYC, Intel Xeon).", "r²SCAN relaxation of the glass in our DFT code, 6 runs (114 atoms): 155 to 1,145 s each on 16 vCPUs (AMD EPYC, Intel Xeon).", "levels of the glass in our DFT code, once with HSE06 and twice with dielectric-dependent PBE0, 6 runs (114 atoms): 428 to 789 s each on 16 vCPUs (AMD EPYC, Intel Xeon).", "melt and quench of the insulator on the channel with PET-MAD, 10 runs (218 atoms): 627 to 1,210 s each on 16 vCPUs (AMD EPYC, Intel Xeon).", "r²SCAN relaxation of the stack in our DFT code, 10 runs (218 atoms): 109 to 394 s each on 16 vCPUs (AMD EPYC, Intel Xeon)."]}